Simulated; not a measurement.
{"formula": "Sc2Ni3PtGa2", "space_group": "P3m1", "property": "Bader charges", "method": {"name": "r²SCAN, with Bader's analysis of the density", "program": "our DFT code", "known_error": "In our tests on over 100 crystals, our DFT code's and VASP's mean charges of an element differed by 0.01 e in the median, and by about 0.3 e at most, in perchlorates, where our DFT code's match a calculation with all the electrons."}, "notes": ["Sites are numbered by element in the order of the structure's list, and are given only where an element's atoms differ by 0.05 e or more.", "A Bader charge is not an oxidation state: in a salt it's usually smaller, and in an alloy it also counts how the atoms share the space.", "Our own script averages the atoms' charges, and gives any maximum of the density on a bond between two like atoms of a non-metal or metalloid to those atoms.", "Electrons between the atoms, as in an electride, count as an atom's unless the density has a maximum there.", "The values leave out spin–orbit coupling."], "values": {"mean_charges_e": {"Sc": 1.62, "Ni": -0.68, "Pt": -1.51, "Ga": 0.15}, "charges_of_unlike_sites_e": {"Sc1": 1.65, "Sc2": 1.6, "Ni1": -0.77, "Ni2": -0.61, "Ni3": -0.66, "Ga1": -0.03, "Ga2": 0.33}, "mean_basin_volumes_Å3": {"Sc": 10.5, "Ni": 15.2, "Pt": 23.3, "Ga": 15.0}}, "structure": {"cell": {"a": 4.108, "c": 8.203}, "sites": [["Sc", "1a", 0, 0, 0], ["Sc", "1b", "1/3", "2/3", 0.4848], ["Ni", "1a", 0, 0, 0.3223], ["Ni", "1a", 0, 0, 0.6497], ["Ni", "1b", "1/3", "2/3", 0.1675], ["Pt", "1b", "1/3", "2/3", 0.8329], ["Ga", "1c", "2/3", "1/3", 0.2466], ["Ga", "1c", "2/3", "1/3", 0.7223]], "relaxed_in": "r²SCAN", "starting_structure": "a calculated one from the Open Quantum Materials Database"}, "ground_state": {"method": "r²SCAN", "program": "our DFT code", "energy_above_hull_meV_per_atom": 47, "magnetic_order": "none"}, "run_times": {"this_property": ["Our DFT code, r²SCAN single point with Bader charges (8 atoms, 882 k-points): 58 s on 4 vCPUs (AMD EPYC)."]}}